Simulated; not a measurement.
{"formula": "CsCuAl2Br8", "space_group": "P-3", "property": "refractive index and optical absorption", "method": {"name": "r²SCAN+rVV10 by independent particles, moved to HSE06's gap, without excitons, local fields, phonons or spin–orbit coupling", "program": "dft", "known_error": "In our tests on 54 crystals with direct gaps over 1.2 eV, it missed the refractive index measured below the gap by 3% on average, while Abbe numbers were about a quarter too high, and absorption near the edge was often only half the measured."}, "notes": ["The onsets share the error of HSE06's gap. In our tests on 80 compounds of Cu or Ag, HSE06 missed the measured gap by 0.35 eV on average, and was usually too narrow.", "The remaining notes are on the crystal's structure and ground state.", "r²SCAN binds monovalent Cu in halides too weakly against divalent Cu and the metal, by 0.3 to 0.5 eV for each Cu atom in our tests against measurement. So it makes the real CuCl, CuBr and CuI unstable, and halides with less Cu too stable.", "r²SCAN+rVV10 puts Cu's and Ag's filled d levels too high, so such a compound's gap is typically 1 to 2 eV too narrow, and can close."], "structure": {"cell": {"a": 6.62, "c": 9.439}, "sites": [["Cs", "1a", 0, 0, 0], ["Cu", "1b", 0, 0, 0.5], ["Al", "2d", "1/3", "2/3", 0.2596], ["Br", "2d", "1/3", "2/3", 0.0148], ["Br", "6g", 0.0033, 0.3286, 0.334]], "relaxed_in": "r²SCAN+rVV10", "starting_structure": "a calculated one from the Alexandria database"}, "values": {"refractive_index_at_long_wavelengths": 1.82, "electronic_permittivity": 3.31, "refractive_index_at_589_nm": 1.85, "refractive_index_at_589_nm_by_polarisation": {"across c": 1.85, "along c": 1.84}, "birefringence_at_long_wavelengths": 0.009, "birefringence_at_589_nm": 0.01, "abbe_number": 36, "onset_of_direct_absorption_at_1_per_μm_eV": 5.17, "onset_above_band_gap_eV": 1.25, "onset_of_direct_absorption_at_10_per_μm_eV": 5.32, "direct_absorption_at_589_nm_per_μm": 0, "efficiency_of_an_ideal_solar_cell_0.5_μm_thick_by_direct_absorption_percent": 0.0}, "ground_state": {"method": "r²SCAN+rVV10", "program": "dft", "energy_above_hull_meV_per_atom": 24, "magnetic_order": "none"}, "notes_on_the_results": {"notes": ["Every transition is moved up by 1.39 eV, which makes the least direct gap 3.98 eV, as in HSE06. The band gap in HSE06 is 3.92 eV, and without phonons nothing is absorbed between the two.", "The transition across r²SCAN+rVV10's least direct gap, at Γ, is forbidden or nearly so: its Kane energy 2|p|²/m is under 0.01 eV. The first transition at that point whose mean Kane energy is 1 eV or more lies 2.13 eV higher.", "Direct absorption that is under 1 per μm, but can still matter in a thick piece, begins at the least direct gap of 3.98 eV.", "The polarisations' onsets lie close together: their spread, from where one reaches 1 per μm to where all do, is 0.05 eV.", "Up to 11 eV, the mean ε₂, smoothed by 0.1 eV, has peaks of 1.2 at 5.5 eV, 2.2 at 7.1 eV and 5.9 at 9.7 eV."]}, "run_times": {"this_property": ["HSE06 single point (12 atoms, 24 k-points): 16 s on 16 vCPUs (Intel Xeon).", "r²SCAN+rVV10 single point with independent-particle optics (12 atoms, 48 k-points, 109 bands, k·p interpolation between the k-points): 67 s on 4 vCPUs (Intel Xeon).", "r²SCAN+rVV10 single point with independent-particle optics (12 atoms, 48 k-points, 1 k-point for the optics, 27 empty bands): 42 s on 4 vCPUs (Intel Xeon).", "Together these used 12 vCPU-minutes."]}}